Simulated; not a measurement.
{"formula": "Fe4Te3Se", "space_group": "C2", "property": "magnetocrystalline anisotropy and orbital moments", "method": {"name": "r²SCAN with spin–orbit coupling, by second variation with a local stand-in for r²SCAN's exchange–correlation kernel in the spins' response", "program": "dft", "known_error": "On insulators with first-row d³ or high-spin d⁵ ions in our tests, it missed the measured anisotropy by up to 0.35 meV per magnetic atom."}, "notes": ["The finest k-mesh has 360 points, with 210 empty bands and a smearing of 0.05 eV.", "The remaining notes are on the crystal's structure and ground state.", "In square sheets of Fe in tetrahedra, r²SCAN gives moments that are too large, and often a gap. Real crystals with such sheets are mostly metals, with smaller moments or, as in FeSe and LiFeAs, no magnetic order.", "r²SCAN+rVV10 can choose the wrong magnetic order, or give one to a crystal that really has none."], "caution": "Some of these results are doubtful; see the notes after them.", "structure": {"cell": {"a": 7.985, "b": 12.174, "c": 3.996, "beta": 93.63}, "sites": [["Fe", "2a", 0, 0, 0], ["Fe", "2a", 0, 0.4981, 0], ["Fe", "4c", 0.2477, 0.9988, 0.5029], ["Te", "2b", 0, 0.6351, 0.5], ["Te", "4c", 0.2494, 0.3612, 0.9953], ["Se", "2b", 0, 0.1149, 0.5]], "relaxed_in": "r²SCAN+rVV10", "starting_structure": "a calculated one from the Materials Project"}, "values": {"anisotropy_constant_MJ_per_m3": null}, "ground_state": {"method": "r²SCAN+rVV10", "program": "dft", "energy_above_hull_meV_per_atom": 6, "magnetic_order": "antiferromagnetic"}, "notes_on_the_results": {"notes": ["None of the figures below is given as a value, since r²SCAN gives its sheets of Fe a gap and moments that are probably false, and with those it orders FeTe at ten times its measured temperature.", "Spin–orbit coupling is added to the collinear state by second variation. In r²SCAN the spin moments within atomic spheres are Fe2 ±3.05, Fe1 ±3.04, Fe3 ±3.03 μB. Without spin–orbit coupling, and on a rough k-mesh, the gap is about 0.6 eV.", "The easiest direction comes out as [0.59 0 1]. Spins along [−0.41 0 1] cost 0.133 meV per magnetic atom more, and along b, the hardest, 0.444. The barrier between the first two is K = 0.44 MJ/m³, to within about 0.02 from the k-points and their smearing. In our tests on insulators semilocal functionals have missed by as much as this K, so which direction is easiest is in some doubt.", "In meV per magnetic atom, the energy along [−0.41 0 1] less that along [0.59 0 1] is made of −0.016 from spin–orbit coupling in second variation and +0.149 from the dipolar fields of every atom's moment, an anion's too (without a sample's shape). Half the change in each element's spin–orbit energy is Fe −0.011, Te −0.018, Se +0.004. That splits what two elements cause together equally between them, and would add up to the first part if second order were exact. Here the shares add up to −0.026, which is far from it, so they are at best a rough guide to which element causes the anisotropy.", "Orbital moments within atomic spheres, in second variation, with the spins along [0.59 0 1] and then along [−0.41 0 1], and positive where parallel to the atom's spin: Fe2 0.097 and 0.088; Fe1 0.081 and 0.079; Fe3 0.091 and 0.082 μB.", "In the calculated order, spins are parallel out to 2.74 Å, and opposed in all of the Fe1–Fe3 pairs at 2.89 Å and in all of the Fe2–Fe3 pairs at 2.93 Å. An element's sites are numbered as they come in the structure. The real crystal's pattern can be another.", "The remaining notes are on the crystal's structure and ground state.", "The crystal's relaxation began in space group Amm2 with 8 atoms in the primitive cell, and didn't keep that symmetry.", "The crystal lies 6 meV per atom above another structure of this formula, one from the Materials Project in space group Imm2."]}, "run_times": {"this_property": ["r²SCAN single point with force-theorem magnetic anisotropy, 2 runs (16 atoms, 45 k-points, spin-polarised): 1.9 min and 20 min (360-point k-mesh for the non-self-consistent bands) on 16 vCPUs.", "pymatgen, Ewald sums of magnetic dipoles: 1 s on 4 vCPUs (AMD EPYC).", "Together these used 5.8 vCPU-hours."]}}